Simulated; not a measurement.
{"formula": "PrOsPO", "space_group": "P4/nmm", "property": "band gap", "method": {"name": "HSE06, without phonons or spin–orbit coupling", "program": "our DFT code", "known_error": "In our tests HSE06 closed several narrow gaps, of up to 0.3 eV, and an optical one of 0.75 eV. A zero can also be false where the real crystal has a lower symmetry."}, "notes": ["The calculation keeps the crystal's symmetry, so it could miss a gap that needs orbitals or charges to order, or atoms to pair.", "The remaining notes are on the crystal's structure and ground state.", "Pr is calculated as trivalent, with its 4f electrons held in the core, so their moment and levels are left out. Its PAW file is pslibrary's, regenerated with an added f projector that was set by agreement with VASP.", "The ground state's values with spin–orbit coupling are our DFT code's without it, plus the changes that VASP finds in r²SCAN, since our DFT code can't add it with our PAW files that hold 4f electrons in the core."], "structure": {"origin_choice": 2, "cell": {"a": 4.047, "c": 8.387}, "sites": [["Pr", "2c", 0.25, 0.25, 0.3562], ["Os", "2a", 0.75, 0.25, 0], ["P", "2c", 0.25, 0.25, 0.8595], ["O", "2b", 0.75, 0.25, 0.5]], "relaxed_in": "r²SCAN", "starting_structure": "a calculated one from the Materials Project"}, "values": {"band_gap_eV": 0.0}, "ground_state": {"method": "r²SCAN", "program": "our DFT code", "energy_above_hull_meV_per_atom": 0, "band_gap_eV": 0.0, "band_gap_with_spin_orbit_eV": 0.0, "magnetic_order_without_4f_moments": "none"}, "run_times": {"this_property": ["Our DFT code, HSE06 single point with band energies (8 atoms, 128 k-points, bands at 2 k-points): 50 s on 16 vCPUs (AMD EPYC).", "Our DFT code, HSE06 single point (8 atoms, 128 k-points): 24 s on 16 vCPUs (AMD EPYC).", "Together these used 20 vCPU-minutes."]}}